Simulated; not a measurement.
{"formula": "Cs3Y2NpTe6", "space_group": "C2/m", "property": "electric field gradients and quadrupole couplings", "method": {"name": "r²SCAN+rVV10", "program": "dft", "known_error": "In our tests on 74 crystals, none a known magnet or with a U, 83 quadrupole couplings lay typically 10% from the measured ones, but small ones can be far off, and in four salts with nearly degenerate d orbitals Fe's Mössbauer splittings were mostly 1.6 to 3 times too large."}, "notes": ["The gradients are for atoms at rest. Vzz is the tensor's principal value of largest size. A coupling is the size of eQVzz/h, for the isotope's tabulated quadrupole moment Q (Stone, IAEA, INDC(NDS)-0833, 2021). A site's number counts its element's sites in the structure's order.", "Spin–orbit coupling is left out, which can move the gradients at and beside Np and Te. In our tests it moved some heavy elements' by next to nothing, and Bi's in Bi₂Se₃ by over half.", "The remaining notes are on the crystal's structure and ground state.", "A partly filled 5f shell has several states in r²SCAN, and a calculation can end in one that is up to 0.1 eV per atom above the lowest, with another gap and another ranking of the magnetic orders.", "The ground state's moments on neptunium are the spins alone, without the orbital moments that spin–orbit coupling brings. The real moments on neptunium, and their order, may be quite different, or they may vanish.", "With moments on an open 5f shell, the gap in r²SCAN+rVV10 was typically one to two thirds of HSE06's in our tests, both without spin–orbit coupling, which may narrow them.", "With spin–orbit coupling a gap in r²SCAN+rVV10 is usually too narrow, so it needn't be nearer the real one than the gap without.", "r²SCAN+rVV10 can choose the wrong magnetic order, or give one to a crystal that really has none."], "caution": "The crystal's structure or ground state is in some doubt; see the notes after the results.", "values": {"sites": {"Cs1": {"Vzz_1e21_V_per_m2": -10.1, "asymmetry": 0.02, "Vzz_axis": "at 40° to its shortest bond (to Te)", "isotope": "133Cs", "quadrupole_coupling_size_MHz": 0.834, "highest_NQR_line_MHz": 0.179}, "Cs2": {"Vzz_1e21_V_per_m2": -10.0, "asymmetry": 0.01, "Vzz_axis": "at 43° to its shortest bond (to Te)", "isotope": "133Cs", "quadrupole_coupling_size_MHz": 0.833, "highest_NQR_line_MHz": 0.179}, "Y": {"Vzz_1e21_V_per_m2": 0.36, "asymmetry": 0.54}, "Np": {"Vzz_1e21_V_per_m2": null}, "Te1": {"Vzz_1e21_V_per_m2": -2.88, "asymmetry": 0.65}, "Te2": {"Vzz_1e21_V_per_m2": -2.84, "asymmetry": 0.57}}}, "structure": {"cell": {"a": 7.866, "b": 13.647, "c": 9.243, "beta": 106.56}, "sites": [["Cs", "2a", 0, 0, 0], ["Cs", "4g", 0, 0.3354, 0], ["Y", "4h", 0, 0.167, 0.5], ["Np", "2d", 0, 0.5, 0.5], ["Te", "4i", 0.2246, 0, 0.6923], ["Te", "8j", 0.234, 0.3301, 0.6931]], "relaxed_in": "r²SCAN+rVV10", "starting_structure": "a calculated one from the Alexandria database"}, "ground_state": {"method": "r²SCAN+rVV10", "program": "dft", "energy_above_hull_meV_per_atom": 3, "magnetic_order": "antiferromagnetic", "kind_of_order_is_decided_in_this_method": false}, "notes_on_the_results": {"notes": ["In 10²¹ V/m², Vzz comes out as +5.2 (asymmetry 0.77) at Np. That isn't given as a value, since the f shell may be partly filled, and this calculation can't be relied on for which of its orbitals are filled.", "The gradients are those of the magnetic state, whose order, uneven filling of the orbitals or slight distortion can give a site a gradient or an asymmetry that the structure's symmetry forbids. Where it makes a site's atoms differ, the largest is given. Vzz runs from −2.84 to −2.34 at Te2. An NQR line leaves out the hyperfine field of that order, which would split it.", "The remaining notes are on the crystal's structure and ground state.", "The ground state's band edges weren't searched for again with spin–orbit coupling, so its gap with that may be too wide.", "Its orders lie further apart than couplings of spins could put them, mostly by their fillings of the 5f orbitals, so the order is in doubt."]}, "run_times": {"this_property": ["r²SCAN+rVV10 single point with electric field gradients (24 atoms, 48 k-points, spin-polarised): 7.4 min on 16 vCPUs (Intel Xeon)."]}}